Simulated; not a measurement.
{"formula": "C3H10HgI3N", "space_group": "P2_1/c", "property": "refractive index and optical absorption", "method": {"name": "r²SCAN+rVV10 by independent particles, moved to HSE06's gap, without excitons, local fields, phonons or spin–orbit coupling", "program": "dft", "known_error": "In our tests on 54 crystals with direct gaps over 1.2 eV, it missed the refractive index measured below the gap by 3% on average, while Abbe numbers were about a quarter too high, and absorption near the edge was often only half the measured."}, "notes": ["Local fields would lower the index and the absorption most for light polarised perpendicular to its chains. If p, d or f levels of Hg and I form a band edge, spin–orbit coupling mixes them, which can shrink the spread between polarisations.", "The onsets share the error of HSE06's gap. In our tests on 150 semiconductors to which it gave 1 to 4 eV, HSE06 missed the measured gap by 0.3 eV on average, and was up to about 1 eV too narrow in ionic ones.", "The remaining notes are on the crystal's structure and ground state.", "The gap in r²SCAN+rVV10 is typically 20 to 30% too narrow, by our tests.", "With spin–orbit coupling a gap in r²SCAN+rVV10 is usually too narrow, so it needn't be nearer the real one than the gap without."], "caution": "Some of these results are doubtful; see the notes after them.", "structure": {"cell": {"a": 8.807, "b": 15.478, "c": 8.609, "beta": 91.05}, "sites": [["N", "4e", 0.2197, 0.0422, 0.2515], ["H", "4e", 0.0584, 0.1039, 0.3915], ["H", "4e", 0.1252, 0.148, 0.1296], ["H", "4e", 0.1406, 0.0021, 0.1989], ["H", "4e", 0.1392, 0.0072, 0.4717], ["H", "4e", 0.2484, 0.1043, 0.4669], ["H", "4e", 0.2901, 0.1021, 0.0447], ["H", "4e", 0.3082, 0.1664, 0.2163], ["H", "4e", 0.3464, 0.5624, 0.8421], ["H", "4e", 0.3975, 0.5285, 0.6519], ["H", "4e", 0.4504, 0.036, 0.3164], ["Hg", "4e", 0.2522, 0.7153, 0.3038], ["C", "4e", 0.1615, 0.0661, 0.407], ["C", "4e", 0.237, 0.1205, 0.1527], ["C", "4e", 0.3645, 0.507, 0.7667], ["I", "4e", 0.0223, 0.6706, 0.7463], ["I", "4e", 0.2056, 0.5401, 0.3292], ["I", "4e", 0.467, 0.7325, 0.0419]], "relaxed_in": "r²SCAN+rVV10", "starting_structure": "a calculated one from the Materials Project"}, "values": {"refractive_index_at_long_wavelengths": 1.92, "electronic_permittivity": 3.68, "refractive_index_at_589_nm": 2.02, "refractive_index_at_589_nm_by_polarisation": {"at 22° from c": 1.92, "at 24° from a": 2.02, "along b": 2.13}, "birefringence_at_long_wavelengths": 0.151, "birefringence_at_589_nm": 0.212, "abbe_number": 10, "onset_of_direct_absorption_at_1_per_μm_eV": 3.13, "onset_above_band_gap_eV": 0.01, "onset_of_direct_absorption_at_10_per_μm_eV": 3.32, "direct_absorption_at_589_nm_per_μm": 0, "efficiency_of_an_ideal_solar_cell_0.5_μm_thick_by_direct_absorption_percent": 3.2}, "ground_state": {"method": "r²SCAN+rVV10", "program": "dft", "energy_above_hull_meV_per_atom": 64, "magnetic_order": "none"}, "notes_on_the_results": {"notes": ["Every transition is moved up by 0.60 eV, which makes the least direct gap 3.12 eV, as in HSE06. That is also its band gap.", "The transition across r²SCAN+rVV10's least direct gap, at Γ, is allowed: its Kane energy 2|p|²/m is 1.76 eV, as a mean over polarisations. Another strong transition lies only 0.09 eV higher, and isn't counted.", "Some polarisation reaches 1 per μm at 3.12 eV, and at 3.29 eV all of them do, a spread of 0.17 eV. The first polarisation lies along b and the last at 15° from a, 90° apart.", "Up to 10 eV, the mean ε₂, smoothed by 0.1 eV, has peaks of 3.8 at 3.7 eV and 4.5 at 7.7 eV.", "Sunlight (AM1.5G) offers 1.3 mA/cm² above the band gap of 3.12 eV, of which a film 500 nm thick on a mirror, with no reflection at its front, absorbs 1.2. With only the radiative loss of a perfect absorber with that gap, a film's efficiency would be 3.2%.", "Spin–orbit coupling, which is left out, narrows the least direct gap by 0.26 eV, and may move the onsets by as much.", "The remaining notes are on the crystal's structure and ground state.", "The ground state's band edges weren't searched for again with spin–orbit coupling, so its gap with that may be too wide."]}, "run_times": {"this_property": ["HSE06 single point with band energies (72 atoms, 4 k-points, bands at 6 k-points): 74 s on 32 vCPUs (Intel Xeon).", "r²SCAN+rVV10 single point with independent-particle optics (72 atoms, 18 k-points, 433 bands, k·p interpolation between the k-points): 2.1 min on 16 vCPUs (AMD EPYC).", "r²SCAN+rVV10 single point with independent-particle optics (72 atoms, 18 k-points, 1 k-point for the optics, 118 empty bands): 91 s on 16 vCPUs (Intel Xeon).", "Together these used 97 vCPU-minutes."]}}